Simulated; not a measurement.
{"formula": "SrB2S4", "space_group": "P2_1/c", "property": "effective masses", "method": {"name": "r²SCAN without spin–orbit coupling or phonons, as the bare bands' conductivity masses, averaged over each edge's carriers at 300 K", "program": "The DFT code and BoltzTraP2 26.3.1", "known_error": "In our tests against HSE06 with spin–orbit coupling, r²SCAN's mean masses were 8% off for the electrons of 12 semiconductors and 13% off for the holes of nine, which were mostly too light."}, "notes": ["A carrier's mass is the harmonic mean over directions.", "The distance to the next band is the least at one k-point, among the states within 0.1 eV of the edge.", "The remaining notes are on the crystal's structure and ground state.", "The gap in r²SCAN is typically 20 to 30% too narrow, by our tests."], "values": {"electron_mass_mₑ": 1.8, "electron_masses_by_direction_mₑ": {"at 23° from the normal to the ab plane": 1.4, "along b": 2.1, "at 23° from a": 2.3}, "electron_density_of_states_mass_mₑ": 1.9, "effective_density_of_conduction_states_at_300_K_per_cm3": 6.3e+19, "conduction_bottom_at": "Γ", "distance_to_the_next_conduction_band_eV": 0.0, "hole_mass_mₑ": 1.7, "hole_masses_by_direction_mₑ": {"at 5° from c": 0.65, "at 5° from the normal to the bc plane": 5.6, "along b": 9.7}, "hole_density_of_states_mass_mₑ": 2.4, "effective_density_of_valence_states_at_300_K_per_cm3": 9.5e+19, "valence_top_at": "Γ", "distance_to_the_next_valence_band_eV": 0.0}, "structure": {"cell": {"a": 6.513, "b": 14.203, "c": 6.12, "beta": 109.98}, "sites": [["Sr", "4e", 0.1894, 0.1034, 0.3044], ["B", "4e", 0.2706, 0.7278, 0.8203], ["B", "4e", 0.4653, 0.5839, 0.5689], ["S", "4e", 0.0855, 0.7389, 0.0064], ["S", "4e", 0.2674, 0.0077, 0.8564], ["S", "4e", 0.3703, 0.5997, 0.83], ["S", "4e", 0.4728, 0.1958, 0.0608]], "relaxed_in": "r²SCAN", "starting_structure": "a measured one from the Crystallography Open Database"}, "ground_state": {"method": "r²SCAN", "program": "dft", "energy_above_hull_meV_per_atom": 0, "magnetic_order": "none"}, "run_times": {"this_property": ["r²SCAN single point with band energies, 6 runs (28 atoms, 20 k-points): from 9 s (bands at 13 k-points) to 63 s (bands at 320 k-points) on 16 vCPUs (AMD EPYC), summing to 4.0 min.", "BoltzTraP2, band interpolation and Boltzmann transport (28 atoms, 7 bands, 497 irreducible k-points): 12 s on 4 vCPUs (AMD EPYC).", "Together these used 66 vCPU-minutes."]}}